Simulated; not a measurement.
{"formula": "Rb3InS3", "space_group": "C2/m", "property": "effective masses", "method": {"name": "r²SCAN+rVV10 without spin–orbit coupling or phonons, as the bare bands' conductivity masses, averaged over each edge's carriers at 300 K", "program": "The DFT code and BoltzTraP2 26.3.1", "known_error": "We have no test on bands as narrow as its holes', whose masses depend strongly on the functional, and whose real carriers often hop as small polarons, while in our tests the electrons' masses of 12 semiconductors were 8% off HSE06's."}, "notes": ["A carrier's mass is the harmonic mean over directions.", "The distance to the next band is the least at one k-point, among the states within 0.1 eV of the edge.", "A density-of-states mass gives the effective density of states at 300 K, and can lie under the conductivity mass where a band isn't parabolic.", "Coordinates of k are in the reciprocal axes of the conventional cell.", "The remaining notes are on the crystal's structure and ground state.", "The gap in r²SCAN+rVV10 is typically 20 to 30% too narrow, by our tests."], "structure": {"cell": {"a": 8.958, "b": 13.479, "c": 7.861, "beta": 101.36}, "sites": [["Rb", "4g", 0, 0.1768, 0], ["Rb", "4h", 0, 0.2465, 0.5], ["Rb", "4i", 0.3887, 0, 0.1458], ["In", "4i", 0.176, 0, 0.6486], ["S", "4i", 0.1013, 0, 0.3213], ["S", "8j", 0.199, 0.351, 0.2228]], "relaxed_in": "r²SCAN+rVV10", "starting_structure": "a calculated one from the Materials Project"}, "values": {"electron_mass_mₑ": 0.36, "electron_masses_by_direction_mₑ": {"at 20° from [101]": 0.32, "along b": 0.35, "at 12° from [10−1]": 0.42}, "electron_density_of_states_mass_mₑ": 0.35, "effective_density_of_conduction_states_at_300_K_per_cm3": 5.2e+18, "conduction_bottom_at": "Γ", "distance_to_the_next_conduction_band_eV": 1.22, "hole_mass_mₑ": 6.9, "hole_masses_by_direction_mₑ": {"at 9° from [101]": 3.7, "along b": 8.3, "at 16° from [10−1]": 21}, "hole_density_of_states_mass_mₑ": 6.1, "effective_density_of_valence_states_at_300_K_per_cm3": 3.7e+20, "valence_top_at": "zone-boundary point k = (0, 1, 0)", "distance_to_the_next_valence_band_eV": 0.01}, "ground_state": {"method": "r²SCAN+rVV10", "program": "dft", "energy_above_hull_meV_per_atom": 0, "magnetic_order": "none"}, "run_times": {"this_property": ["r²SCAN+rVV10 single point with band energies, 6 runs (14 atoms, 3×3×3 k-mesh): from 7 s (bands at 26 k-points) to 25 s (bands at 320 k-points) on 16 vCPUs (AMD EPYC), summing to 88 s.", "BoltzTraP2, band interpolation and Boltzmann transport (14 atoms, 10 bands, 408 irreducible k-points): 21 s on 4 vCPUs (Intel Xeon).", "Together these used 25 vCPU-minutes."]}}